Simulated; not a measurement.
{"formula": "CaMgTaN3", "space_group": "P2_1/m", "property": "effective masses", "method": {"name": "r²SCAN without spin–orbit coupling or phonons, as the bare bands' conductivity masses, averaged over each edge's carriers at 300 K", "program": "The DFT code and BoltzTraP2 26.3.1", "known_error": "In our tests against HSE06 with spin–orbit coupling, r²SCAN's mean masses were 8% off for the electrons of 12 semiconductors and 13% off for the holes of nine, which were mostly too light."}, "notes": ["A carrier's mass is the harmonic mean over directions.", "The distance to the next band is the least at one k-point, among the states within 0.1 eV of the edge.", "Coordinates of k are in the reciprocal axes of the conventional cell.", "The remaining notes are on the crystal's structure and ground state.", "The gap in r²SCAN is typically 20 to 30% too narrow, by our tests."], "structure": {"cell": {"a": 5.828, "b": 3.136, "c": 7.793, "beta": 91.17}, "sites": [["Ca", "2e", 0.0858, 0.25, 0.3279], ["Mg", "2e", 0.7343, 0.25, 0.0033], ["Ta", "2e", 0.4025, 0.25, 0.6839], ["N", "2e", 0.1356, 0.25, 0.8301], ["N", "2e", 0.4275, 0.25, 0.1758], ["N", "2e", 0.7126, 0.25, 0.4797]], "relaxed_in": "r²SCAN", "starting_structure": "a calculated one from the Alexandria database"}, "values": {"electron_mass_mₑ": 0.51, "electron_masses_by_direction_mₑ": {"along b": 0.31, "along [101]": 0.43, "at 16° from [10−1]": 3.4}, "electron_density_of_states_mass_mₑ": 0.79, "effective_density_of_conduction_states_at_300_K_per_cm3": 1.8e+19, "conduction_bottom_at": "Γ", "distance_to_the_next_conduction_band_eV": 0.94, "hole_mass_mₑ": 0.95, "hole_masses_by_direction_mₑ": {"at 5° from c": 0.62, "along b": 0.88, "at 5° from the normal to the bc plane": 2.4}, "hole_density_of_states_mass_mₑ": 1.8, "effective_density_of_valence_states_at_300_K_per_cm3": 6e+19, "valence_top_at": "near k = (0, 0.11, 0)", "distance_to_the_next_valence_band_eV": 0.13}, "ground_state": {"method": "r²SCAN", "program": "dft", "energy_above_hull_meV_per_atom": 62, "magnetic_order": "none"}, "run_times": {"this_property": ["r²SCAN single point with band energies, 2 runs (12 atoms, 60 k-points): 9 s (bands at 1 k-point) and 16 s (bands at 105 k-points) on 4 vCPUs (AMD EPYC).", "r²SCAN single point with band energies, 4 runs (12 atoms, 60 k-points): from 5 s (bands at 260 k-points) to 10 s (bands at 320 k-points) on 16 vCPUs, summing to 30 s.", "BoltzTraP2, band interpolation and Boltzmann transport (12 atoms, 4 bands, 626 irreducible k-points): 8 s on 4 vCPUs (AMD EPYC).", "Together these used 10 vCPU-minutes."]}}